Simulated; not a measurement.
{"formula": "La3Si2", "space_group": "P4/mbm", "property": "relaxed structure and ground state", "method": {"name": "PBE", "program": "dft", "in_general": "The crystal is relaxed with density functional theory in a plane-wave PAW code, using PBE, a GGA functional, with spin. DFT starts from a learned potential's guess (PET-MAD or PET-OMat) where that lies near the starting structure, and from the starting structure too where the guess goes far. A few collinear magnetic orders are tried wherever a moment survives, and the relaxation keeps the starting symmetry unless such an order lowers it. All this is at 0 K, for perfectly ordered crystals, without zero-point energy, spin–orbit coupling, a Hubbard U or long-range dispersion forces."}, "values": {"volume_Å3_per_atom": 27.96, "density_g_per_cm3": 5.62, "formation_energy_eV_per_atom": -0.631, "band_gap_eV": 0.0, "magnetic_order": "none"}, "structure": {"cell": {"a": 7.932, "c": 4.443}, "sites": [["La", "2a", 0, 0, 0], ["La", "4h", 0.1761, 0.6761, 0.5], ["Si", "4g", 0.3908, 0.8908, 0]], "relaxed_in": "PBE", "starting_structure": "a calculated one from the Materials Project", "before_relaxation": {"space_group": "P4/mbm", "cell": {"a": 7.956, "c": 4.459}, "sites": [["La", "2a", 0, 0, 0], ["La", "4h", 0.1759, 0.6759, 0.5], ["Si", "4g", 0.391, 0.891, 0]]}}, "notes_on_the_results": {"notes": ["Relaxed La₃Si₂: space group P4/mbm, 10 atoms in the primitive cell, 27.96 Å³ per atom, 5.62 g/cm³", "Neighbours: La1 has 4 Si at 3.22 Å and 8 La at 3.67 Å. La2 has 6 Si (4 at 3.22 and 2 at 3.28 Å) and 5 La (4 at 3.67 and 1 at 3.95 Å). Si has 1 Si at 2.45 Å and 8 La (6 at 3.22 and 2 at 3.28 Å).", "Formation energy: −0.631 eV per atom, from double hcp La (space group P6_3/mmc) and Si (space group Fd-3m).", "Magnetism: no moments. No lower state came from starting with parallel or opposed spins.", "Band gap (PBE): none, so it is a metal. The density of states at the Fermi level, averaged over about 0.1 eV, is 1.27 per eV per atom."]}, "run_times": {"this_calculation": ["PBE single point, 16 runs: from 12 s (10 atoms, 128 k-points, spin-polarised, light settings) to 57 s (20 atoms, 64 k-points, spin-polarised, light settings) on 4 vCPUs, summing to 7.1 min.", "PBE single point, 2 runs (20 atoms, 64 k-points, spin-polarised, light settings): 12 to 18 s each on 16 vCPUs.", "PBE relaxation (10 atoms, 160 k-points, 5 steps): 17 s on 4 vCPUs (AMD EPYC).", "PBE single point with band energies (10 atoms, 160 k-points, bands at 90 k-points): 23 s on 4 vCPUs (AMD EPYC).", "Together these used 39 vCPU-minutes."]}}